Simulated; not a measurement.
{"guest": "Cu", "face": "Al₃Sc(111)", "about": "Cu in place of Sc, from the face inwards. That bears on whether it gathers at the face of a growing film of Al3Sc, or is buried in it. The face was cut from the crystal with a = 4.09 Å, with Al and Sc outermost.", "method": "Plane-wave PAW DFT in VASP 6.6.1, with its usual datasets at 450 eV. rev-vdW-DF2 made the structures, from the proposals of the learned potential PET-MAD. RPBE, BEEF-vdW and r²SCAN+rVV10 are single points on those, with all lengths scaled to each one's own lattice. The face is an ideal one, in a small cell with no other defect, and energies are electronic unless they say otherwise. The slab is Al54Sc18, 12.0 Å thick with its lowest 24 atoms held, in a cell of 0.87 nm² by 25.3 Å. Its k-mesh is 2×2 shifted for structures and 4×4 shifted for energies, which are extrapolated from a Gaussian smearing of 0.2 eV, and have a dipole correction. The slab's runs have no spin, and each state was tested for a magnet from one start in rev-vdW-DF2. Against rev-vdW-DF2's, lengths are +1.1% in RPBE, +0.1% in BEEF-vdW, -0.3% in r²SCAN+rVV10. The guest is counted from solid Cu, and the atom that it replaces from solid Sc, which needn't be in equilibrium with this compound.", "search": "One Sc atom was replaced in each of 3 of its planes. At each site, PET-MAD relaxed 32 starts up to 1.5 Å off the site, and DFT the lowest one or two that stayed within 2.4 Å of it and left the other atoms on theirs. Any structure in which whole planes of the film had slid was set aside, even if lower, since these values are for the unfaulted film. The guest may be lower between the atoms, on top of the face, or where a neighbour has filled the site, none of which is sought here, and nor is any barrier.", "known_errors": ["Our check against measurements, mostly quoted ones, had only lone atoms in pure metals, with no halogen and only two on a lattice site. It added the interstitials' zero-point energies. For the deepest H's energy against the enthalpy of solution in the bulk, in 14 cases (H), rev-vdW-DF2 was off by a mean 0.11 eV (24% of their mean size), and by 21% in the changes between them, which met our mark. The first figure is 42% in RPBE, 52% in BEEF-vdW and 23% in r²SCAN+rVV10. For the face's state against the deepest, beside the enthalpy of segregation, in 15 cases (C, S, Si and H), rev-vdW-DF2 was off by a mean 0.29 eV (23% of their mean size), and by 56% in the changes between them, which missed our mark. The first figure is 25% in RPBE, 25% in BEEF-vdW and 30% in r²SCAN+rVV10. Those on a lattice site were off by 0.70 eV (50%) and 0.75 eV (79%), against measurements that we had marked beforehand as weak.", "In random samples, the differences between a case's states and tops moved by a mean 0.01 eV (1% of their mean size) and at most 0.10 eV, in 174 cases, with two more k-points each way in rev-vdW-DF2. Lone atoms' formation energies then moved by a mean 0.01 eV (1% of their mean size) and at most 0.14 eV, in 171 cases. The Bader charges' grid wasn't tested.", "Our DFT code, a second code with its own datasets, differed on the energies between states and tops by a mean 0.02 eV (1% of their mean size) and at most 0.14 eV, in 122 cases, and in r²SCAN+rVV10 by a mean 0.02 eV (1% of their mean size) and at most 0.15 eV, in 122 cases. It didn't repeat the formation energies.", "On lattice sites, a larger slab moved those differences in rev-vdW-DF2 by a mean 0.11 eV (13% of their mean size) and at most 0.53 eV, in 18 cases, and the formation energies by a mean 0.09 eV (5% of their mean size) and at most 0.59 eV, in 20 cases.", "Between the atoms, a larger slab moved those differences in rev-vdW-DF2 by a mean 0.08 eV (4% of their mean size) and at most 0.37 eV, in 9 cases, and the formation energies by a mean 0.05 eV (4% of their mean size) and at most 0.20 eV, in 9 cases.", "With three times the starts, on the same potential, 1 of 119 states and 1 of 15 tops were new or over 0.05 eV lower."], "sites": [{"site_under_the_outermost_atoms_Å": 0.2, "the_guest_lies": "in the site", "formation_energy_eV": {"rev-vdW-DF2": 2.01, "RPBE": 1.9, "BEEF-vdW": 1.94, "r²SCAN+rVV10": 2.19, "range": "0.29 eV, 14% of their mean size", "signs": "agree"}, "energy_over_that_at_4.9_Å_eV": {"rev-vdW-DF2": -0.55, "RPBE": -0.45, "BEEF-vdW": -0.55, "r²SCAN+rVV10": -0.61, "range": "0.16 eV, 30% of their mean size", "signs": "agree"}, "in_rev-vdW-DF2": {"move_off_the_site_Å": 0.53, "height_over_the_clean_face's_outermost_atoms_Å": -0.42, "nearest_neighbours_Å": {"Al": [2.56, 2.56, 2.56, 2.56, 2.88, 2.88, 2.91]}, "bader_charge_e": -1.0, "largest_move_of_a_film_atom_Å": 0.13, "it_and_its_neighbours_Å": "Cu 0.00 0.00 -0.42; Al -0.27 2.52 -0.06; Al 2.32 1.02 -0.06; Al -1.09 1.02 -2.50; Al 1.43 -0.44 -2.50; Al -2.68 1.00 -0.11; Al 2.21 -1.82 -0.11; Al -1.06 -1.85 -2.41"}}, {"site_under_the_outermost_atoms_Å": 2.6, "the_guest_lies": "in the site", "formation_energy_eV": {"rev-vdW-DF2": 2.12, "RPBE": 1.9, "BEEF-vdW": 1.99, "r²SCAN+rVV10": 2.31, "range": "0.41 eV, 20% of their mean size", "signs": "agree"}, "energy_over_that_at_4.9_Å_eV": {"rev-vdW-DF2": -0.44, "RPBE": -0.44, "BEEF-vdW": -0.49, "r²SCAN+rVV10": -0.49, "range": "0.05 eV, 11% of their mean size", "signs": "agree"}, "in_rev-vdW-DF2": {"move_off_the_site_Å": 0.08, "height_over_the_clean_face's_outermost_atoms_Å": -2.52, "nearest_neighbours_Å": {"Al": [2.79, 2.8, 2.81, 2.83, 2.85, 2.86, 2.86, 2.87, 2.89, 2.89, 2.9, 2.9]}, "bader_charge_e": -0.54, "largest_move_of_a_film_atom_Å": 0.13, "it_and_its_neighbours_Å": "Cu 0.00 0.00 -2.52; Al 2.42 1.39 -2.54; Al -0.02 2.80 -2.54; Al 2.41 -1.46 -2.54; Al -2.48 1.36 -2.54; Al 1.60 -0.03 -4.88; Al -0.84 1.38 -4.88; Al -0.02 -2.86 -2.54; Al -2.48 -1.44 -2.54; Al -0.84 -1.45 -4.87; Al 0.79 1.39 -0.11; Al 0.78 -1.45 -0.14; Al -1.66 -0.04 -0.14"}}, {"site_under_the_outermost_atoms_Å": 4.9, "the_guest_lies": "in the site", "formation_energy_eV": {"rev-vdW-DF2": 2.56, "RPBE": 2.35, "BEEF-vdW": 2.48, "r²SCAN+rVV10": 2.8, "range": "0.45 eV, 18% of their mean size", "signs": "agree"}, "in_rev-vdW-DF2": {"move_off_the_site_Å": 0.54, "height_over_the_clean_face's_outermost_atoms_Å": -4.57, "nearest_neighbours_Å": {"Al": [2.54, 2.55, 2.58, 2.59, 2.79, 2.84, 2.86, 2.92]}, "bader_charge_e": -0.93, "largest_move_of_a_film_atom_Å": 0.12, "it_and_its_neighbours_Å": "Cu 0.00 0.00 -4.57; Al 1.02 -1.12 -2.52; Al -1.49 0.34 -2.53; Al 0.20 -2.55 -4.94; Al -2.32 -1.09 -4.94; Al 0.98 1.73 -2.61; Al 2.61 -1.05 -4.93; Al -2.23 1.75 -4.93; Al -0.62 -1.04 -7.23"}}], "run_times": ["rev-vdW-DF2 single points on a crystal at several volumes in VASP, 3 runs (1 to 4 atoms): 396 to 442 s each on 16 vCPUs (AMD EPYC).", "RPBE single points on a crystal at several volumes in VASP, 3 runs (1 to 4 atoms): 24 to 56 s each on 16 vCPUs (AMD EPYC).", "BEEF-vdW single points on a crystal at several volumes in VASP, 3 runs (1 to 4 atoms): 333 to 589 s each on 16 vCPUs (AMD EPYC).", "r²SCAN+rVV10 single points on a crystal at several volumes in VASP, 3 runs (1 to 4 atoms): 81 to 231 s each on 16 vCPUs (AMD EPYC).", "a search with the learned potential PET-MAD, 4 runs (72 atoms): 64 to 85 s each on 16 vCPUs (AMD EPYC).", "rev-vdW-DF2 relaxation of a slab in VASP, with the learned potential PET-MAD choosing the steps, 8 runs (72 atoms): 397 to 750 s each on 16 vCPUs (AMD EPYC, Intel Xeon).", "rev-vdW-DF2 single point on a slab in VASP, with Bader's charges by critic2, 5 runs (72 atoms): 544 to 1,104 s each on 16 vCPUs (AMD EPYC).", "RPBE, BEEF-vdW and r²SCAN+rVV10 single points on a slab in VASP, 4 runs (72 atoms): 2,967 to 4,368 s each on 16 vCPUs (AMD EPYC, Intel Xeon).", "rev-vdW-DF2 test for spin in VASP, 4 runs (72 atoms): 753 to 4,607 s each on 16 vCPUs (AMD EPYC)."]}